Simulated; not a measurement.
{"formula": "Ni2RuPtAl4", "space_group": "R-3m", "property": "relaxed structure and formation energy", "method": {"name": "r²SCAN", "program": "dft", "known_error": "On alloys and other crystals with few anions or none in our tests, it missed measured formation enthalpies by 0.05 eV per atom and volumes by 1.5% on average. Its competing phases and elements may have used any of our builds. Put on one zero, their energies agreed within 0.13 meV per atom in nine of ten, but about one magnetic run in fifty ended in another state."}, "notes": ["A learned potential took the relaxation's first steps, and DFT finished it. No distortion of lower symmetry was looked for, except any that an order of spins or orbitals brings, so the crystal may be unstable against one.", "The values with spin–orbit coupling rest on a further run, with no atom moved. All the others leave it out.", "The hull is built from a list of measured and predicted phases of these elements, in the same method. Most of those were relaxed by a learned potential and then loosely by DFT, which in a few left the potential's cell as it was.", "In our tests the cohesive energies of 22 transition metals missed by 0.4 eV per atom on average, and a compound carries its elements' errors in proportion.", "The states at the Fermi level are averaged over about 0.1 eV.", "A label such as Al1 counts that element's sites, in the structure's order.", "Our list of phases has no other structure of this formula, so none was compared."], "caution": "Some of these results are doubtful; see the notes after them.", "values": {"formation_energy_eV_per_atom": -0.773, "energy_above_hull_meV_per_atom": 70, "cohesive_energy_eV_per_atom": 5.23, "band_gap_eV": 0.0, "states_at_fermi_level_per_eV_per_atom": 0.64, "unenhanced_sommerfeld_coefficient_mJ_per_K2_per_mol_of_atoms": 1.52, "density_g_per_cm3": 8.4, "volume_Å3_per_atom": 12.88, "magnetic_order": "none", "kind_of_order_is_decided_in_this_method": false, "list_of_orders": [{"order": "parallel spins", "energy_meV_per_magnetic_atom": -0.7}, {"order": "no moments", "energy_meV_per_magnetic_atom": 0}], "formation_energy_with_spin_orbit_eV_per_atom": -0.765, "band_gap_with_spin_orbit_eV": 0.0, "states_at_fermi_level_with_spin_orbit_per_eV_per_atom": 0.66, "dimensions_of_bonding": 3, "is_polar": false, "nearest_neighbours_Å": {"Ni–Al": 2.5, "Ru–Al": 2.53, "Pt–Al": 2.57}, "neighbours": {"Ni": "8 Al at 2.50 to 2.68 Å, 3 Ru at 2.92 Å and 3 Pt at 2.98 Å", "Ru": "8 Al (2 at 2.53 and 6 at 2.54 Å) and 6 Ni at 2.92 Å", "Pt": "8 Al (6 at 2.57 and 2 at 2.60 Å) and 6 Ni at 2.98 Å", "Al1": "1 Ru at 2.53 Å, 4 Ni (3 at 2.55 and 1 at 2.68 Å), 3 Pt at 2.57 Å and 6 Al (3 at 2.94 and 3 at 3.01 Å)", "Al2": "4 Ni (1 at 2.50 and 3 at 2.54 Å), 3 Ru at 2.54 Å, 1 Pt at 2.60 Å and 6 Al (3 at 2.92 and 3 at 2.94 Å)"}, "lowest_mixture_of_other_formulas": [{"formula": "NiAl", "space_group": "Pm-3m", "share_of_atoms": 0.5, "formation_energy_eV_per_atom": -0.676, "structure_is_from": "the Materials Project"}, {"formula": "RuPtAl2", "space_group": "P4/mmm", "share_of_atoms": 0.5, "formation_energy_eV_per_atom": -1.01, "structure_is_from": "OQMD"}], "energy_above_that_mixture_meV_per_atom": 70}, "structure": {"cell": {"a": 4.162, "c": 20.613}, "sites": [["Ni", "6c", 0, 0, 0.2525], ["Ru", "3a", 0, 0, 0], ["Pt", "3b", 0, 0, 0.5], ["Al", "6c", 0, 0, 0.1225], ["Al", "6c", 0, 0, 0.3737]], "relaxed_in": "r²SCAN", "before_relaxation": {"source": "a calculated one from the Alexandria database", "space_group": "R-3m", "cell": {"a": 4.204, "c": 20.749}, "sites": [["Ni", "6c", 0, 0, 0.2519], ["Ru", "3a", 0, 0, 0], ["Pt", "3b", 0, 0, 0.5], ["Al", "6c", 0, 0, 0.1225], ["Al", "6c", 0, 0, 0.3733]]}}, "notes_on_the_results": {"notes": ["In a separate calculation of its elastic constants at 0 K, a strain lowered the structure's energy, so it came out mechanically unstable. These values are for it undistorted.", "The formation energy is relative to ferromagnetic fcc Ni, hcp Ru, fcc Pt and fcc Al.", "The magnetic order is undecided, since the lowest states are too close to rank with confidence. One of them has a net moment of 0.3 μB per formula unit, and the values are for another.", "This is the lowest state found from eight collinear starts. The list's distances and energies, per Ni or Ru atom, are from rougher runs with fewer k-points, on the structure relaxed from parallel spins. The differences below zero are too small for those runs to tell, and the lowest had no final run."]}, "run_times": {"relaxation_and_ground_state": ["The learned potential PET-OMat, first guess at the structure, which DFT may not use (8 atoms): 10 s on 4 vCPUs (AMD EPYC).", "r²SCAN single point, 10 runs: from 5 s (8 atoms, 338 k-points, light settings) to 31 s (16 atoms, 169 k-points, spin-polarised, light settings) on 4 vCPUs, summing to 2.2 min.", "r²SCAN single point, 2 runs (16 atoms, 196 k-points, spin-polarised, light settings): 19 to 25 s each on 16 vCPUs (AMD EPYC).", "r²SCAN relaxation (8 atoms, 392 k-points, 5 steps): 16 s on 4 vCPUs (Intel Xeon).", "r²SCAN relaxation (8 atoms, 864 k-points, 5 steps): 7 s on 16 vCPUs (AMD EPYC).", "r²SCAN single point with band energies (8 atoms, 500 k-points, bands at 213 k-points): 10 s on 4 vCPUs (AMD EPYC).", "r²SCAN single point with density of states (8 atoms, 196 k-points, 1,568-point k-mesh for the density of states): 8 s on 4 vCPUs (AMD EPYC).", "r²SCAN+SOC single point with density of states (8 atoms, 196 k-points, 1,568-point k-mesh for the density of states): 13 s on 16 vCPUs (AMD EPYC).", "Together these used 29 vCPU-minutes."]}}